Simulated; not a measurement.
{"formula": "MoTe2", "space_group": "R3m", "property": "point defect", "of": {"defect": "interstitial Mo"}, "method": {"name": "r²SCAN+rVV10 supercell at one k-point, searched from several starting structures in PBEsol, corrected for its size, and set against HSE06's band edges", "program": "VASP 6.6.1, with our DFT code for the band edges and the permittivity, and pydefect 0.10.1 for the correction", "known_error": "This sort of defect wasn't checked systematically, but donors' levels deeper than 0.1 eV were 0.4 eV from measured ones on average, and anion vacancies' 0.6 eV; formation energies were 0.5 eV off for Schottky and Frenkel pairs, nearly all in halides, and a like calculation of neutral oxygen vacancies was 0.8 eV off."}, "notes": ["Charges from +4 to 0 were calculated, in a supercell of 48 atoms whose images lie 10.8 Å apart. There, at one mean-value k-point, away from Γ, VASP relaxed 21 defect structures with PBEsol, and then, with r²SCAN+rVV10, the best at each charge that the defect held. A relaxation stops, often at its first step in the second functional, once it is predicted to gain under 4 meV more in the first or 8 meV in the second, and that gain is counted. One that runs out of steps may have up to 50 meV left. The size correction (after Kumagai and Oba) uses a static permittivity of 9 to 20 by axis.", "The remaining notes are on the crystal's structure and ground state.", "Without spin–orbit coupling, a narrow gap in r²SCAN+rVV10 of a compound of Sb, Te, Hg or Tl can be too wide as well as too narrow."], "caution": "Some of these results are doubtful; see the notes after them.", "structure": {"cell": {"a": 3.546, "c": 21.336}, "sites": [["Mo", "3a", 0, 0, 0], ["Te", "3a", 0, 0, 0.2494], ["Te", "3a", 0, 0, 0.4174]], "relaxed_in": "r²SCAN+rVV10", "starting_structure": "a calculated one from the Alexandria database"}, "values": {"host_band_gap_eV": 1.25, "stable_charges": [2, 1, 0], "further_charges_may_be_stable": true, "transition_levels": [{"charges": "+2/+1", "above_valence_band_eV": 0.36, "below_conduction_band_eV": 0.88}, {"charges": "+1/0", "above_valence_band_eV": 1.18, "below_conduction_band_eV": 0.06, "kind": "probably a shallow donor"}], "formation_energy_with_fermi_level_at_valence_band_top_eV": {"+4": 2.81, "+3": 2.54, "+2": 2.49, "+1": 2.86, "0": 4.04}, "formation_energy_with_fermi_level_in_mid_gap_eV": 3.48, "growth_for_these_energies": {"favours_the_defect": "most", "chemical_potentials_from_elements_at_0_K_eV": {"Mo": -0.23}, "in_equilibrium_with": ["solid Mo₃Te₄ from the Materials Project"]}, "opposite_growth": {"chemical_potentials_from_elements_at_0_K_eV": {"Mo": -0.91}, "in_equilibrium_with": ["elemental Te"], "adds_to_formation_energy_eV": 0.68}, "unpaired_electrons": {"+2": 0, "+1": 1, "0": 0}, "capture_of_a_carrier": {"charge_before": 2, "captures": "electron", "zero_phonon_line_eV": 0.88, "relaxation_energy_eV": 0.04, "mean_phonon_energy_meV": null, "huang_rhys_factor": null, "classical_barrier_to_nonradiative_capture_eV": null, "emission_peak_if_radiative_eV": 0.84, "emission_width_at_300_K_eV": 0.11}}, "ground_state": {"method": "r²SCAN+rVV10", "program": "our DFT code", "energy_above_hull_meV_per_atom": 0, "magnetic_order": "none"}, "notes_on_the_results": {"notes": ["Aligned by the mean electrostatic potential, HSE06's valence-band top lies 0.22 eV below r²SCAN+rVV10's, and its conduction-band bottom 0.12 eV above r²SCAN+rVV10's, whose gap is 0.91 eV with the supercell's settings. These values leave out spin–orbit coupling, which narrows the ground state's gap by 0.02 eV. Unless it is said below, a deep level stays put while those edges move, so its depth changes by that edge's shift.", "At a charge of 0 the electron has a wide orbital made of the band's own states, so that electron's energy is counted from the conduction-band bottom, and moves with it from r²SCAN to HSE06.", "At a charge of +2, it has 6 Te at 2.64 to 2.82 Å. At a charge of +1, with one unpaired electron and 58% of the atoms' spin on one Mo, it has 6 Te at 2.66 to 2.79 Å. At a charge of 0, it has 6 Te at 2.64 to 2.81 Å and 1 Mo at 3.21 Å.", "From its element at 0 K, whatever else that would form, it costs 0.22 eV less.", "At a charge of +2 the defect can capture an electron from the conduction-band bottom, which frees 0.88 eV. The atoms then move, by 1.1 amu^½ Å in mass-weighted distance, and give 0.04 eV to phonons, so the emission peaks at 0.84 eV. They relax too little within the cell for the phonons' energy to be told from noise, but by a classical estimate the band is 0.11 eV wide at half its height at 300 K. As it came, that energy is 22 meV, for a Huang–Rhys factor of 2.0, which is only for information. The two states' parabolas cross 3.9 eV up, which is the classical barrier to capture without light. Any error in HSE06's gap passes into these energies. With so little relaxation the barrier can't be told from noise either. In our tests in GaN, this method's emission peaks were 0.15 to 0.9 eV too low.", "Where Mo has a partly filled d or f shell, its levels are less sure, since r²SCAN misplaces such a shell. No run was made at a negative charge, since the search stops where PBEsol shows no level of the defect's own for more electrons, so such a state isn't ruled out.", "The level (+1/0) is probably shallow, since nearly all of its depth is the correction for the cell's size. The size correction reaches 2.3 eV, so the energy at a charge of +4 is less sure. Each charge's spin was chosen in PBEsol, at a k-point that splits degenerate levels, so a higher one may be the true one. Only its likeliest places were calculated, so a lower one may have been missed. Only the nearest neighbours are listed, so longer bonds may be left out."]}, "run_times": {"this_property": ["Our DFT code, r²SCAN single point, 2 runs (3 atoms): 6 s (196 k-points) and 7 s (578 k-points) on 4 vCPUs (AMD EPYC).", "Our DFT code, r²SCAN single point with band energies, 3 runs (3 atoms): from 7 s (196 k-points, bands at 95 k-points) to 7 s (256 k-points, bands at 4 k-points) on 4 vCPUs (AMD EPYC), summing to 21 s.", "Our DFT code, HSE06 single point with band energies (3 atoms, 256 k-points, bands at 4 k-points): 49 s on 16 vCPUs (AMD EPYC).", "Our DFT code, r²SCAN DFPT Γ-point phonons, permittivity and Born charges with their ground state (3 atoms, 338 k-points, further k-points of its own for the field's response): 42 s on 4 vCPUs (AMD EPYC).", "pydefect, finite-size charge corrections, 22 runs: 2 to 4 s each on 4 vCPUs, summing to 52 s.", "Its runs, timed or not, include those on the perfect crystal, and any on an element, but not those behind its hull of competing phases."]}}